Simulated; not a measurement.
{"formula": "Sc3RhPt2Ga3", "space_group": "P-62m", "property": "orbital make-up of the electronic states", "method": {"name": "r²SCAN, with Löwdin's projections of the states", "program": "our DFT code", "known_error": "In our tests on 61 crystals, our DFT code and VASP agreed within 0.05 eV on a centre and 1 point on a share nine times in ten, but another choice of orbitals often changes a share by 10 to 60% of itself, and typically moves a centre by 0.1 eV, or by 0.3 for an early metal's d and 0.7 for a metal's p."}, "notes": ["Our DFT code projects the states on free atoms' orbitals, made orthogonal by Löwdin's method, and our own script averages over energy, so counts and shares are approximate.", "A shell's centre is the mean energy of the middle 80% of its filled states, over all its element's atoms, and its marks are the means around their 10% and 90% points. Its count includes its share of the bonds, so a formally empty shell has one too.", "Energies are from the Fermi level, and states are counted down to −12 eV, or −17 for Sc 3d, Ga 4s and Ga 4p. A shell may have gaps between its marks, so its centre is a mean and needn't be a level. Weight in a distant band can pull a mark far out, and the centre too.", "Densities of states are of both spins, and are converged to about 5%, except beside narrow peaks and in dips. Those at the Fermi level are averaged over about 0.1 eV, so beside a steep edge they take in its tail.", "The rest of the states lies in shells that aren't named, such as most elements' outer s, or in no orbital, as between the atoms. Most metals' empty p shells aren't projected on, so their neighbours' counts and shares take in part of that weight.", "The d shell of Sc is wide enough to take in part of the neighbours' states, so its weight in the filled states and at the Fermi level can be too high.", "These states are calculated without spin–orbit coupling, which would split Pt 5d."], "structure": {"cell": {"a": 7.278, "c": 3.327}, "sites": [["Sc", "3f", 0.392, 0, 0], ["Rh", "1a", 0, 0, 0], ["Pt", "2d", "1/3", "2/3", 0.5], ["Ga", "3g", 0.7275, 0, 0.5]], "relaxed_in": "r²SCAN", "starting_structure": "a calculated one from the Open Quantum Materials Database"}, "values": {"filled_shells": {"Sc 3d": {"electrons_per_atom": 1.8, "centre_eV": -2.49, "lower_mark_eV": -5.8, "upper_mark_eV": -0.3}, "Rh 4d": {"electrons_per_atom": 8.4, "centre_eV": -2.68, "lower_mark_eV": -4.4, "upper_mark_eV": -1.2}, "Pt 5d": {"electrons_per_atom": 9.0, "centre_eV": -3.81, "lower_mark_eV": -4.9, "upper_mark_eV": -2.4}, "Ga 4s": {"electrons_per_atom": 1.2, "centre_eV": -6.75, "lower_mark_eV": -8.6, "upper_mark_eV": -2.2}, "Ga 4p": {"electrons_per_atom": 2.4, "centre_eV": -2.91, "lower_mark_eV": -6.1, "upper_mark_eV": -0.4}}, "states_at_the_fermi_level_per_eV_per_atom": 0.68, "mean_states_per_eV_per_atom_in_ranges_from_the_fermi_level": {"−1.5 to 0 eV": 0.51, "−0.3 to 0 eV": 0.56, "0 to 0.3 eV": 0.63, "0 to 1.5 eV": 0.4}, "shares_at_the_fermi_level_percent": {"Sc 3d": 39, "Ga 4p": 34, "Rh 4d": 11, "Pt 5d": 6, "Ga 4s": 1, "the rest": 10}, "states_at_the_fermi_level_per_eV_per_atom_of_its_element": {"Sc 3d": 0.79, "Rh 4d": 0.67, "Pt 5d": 0.17, "Ga 4s": 0.024, "Ga 4p": 0.68}}, "ground_state": {"method": "r²SCAN", "program": "our DFT code", "energy_above_hull_meV_per_atom": 0, "magnetic_order": "none"}, "notes_on_the_results": {"notes": ["Within 1.5 eV of the Fermi level the density of states, per eV and atom and averaged over about 0.1 eV, is highest (0.79) at the upper end of that range. Within 1.5 eV of the Fermi level it is lowest (0.20) at +0.80 eV."]}, "run_times": {"this_property": ["Our DFT code, r²SCAN single point with density of states (9 atoms, 396 k-points, 2,420-point k-mesh for the density of states): 30 s on 16 vCPUs (AMD EPYC)."]}}